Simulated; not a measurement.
{"formula": "LiCaN", "space_group": "Pnma", "property": "relaxed structure and formation energy", "method": {"name": "r²SCAN", "program": "dft", "known_error": "On compounds other than oxides and halides in our tests, it missed measured formation enthalpies by 0.06 eV per atom and volumes by 1.6% on average. Its competing phases and elements may have used one too. Put on one zero, their energies agreed within 0.13 meV per atom in nine of ten, but about one magnetic run in fifty ended in another state."}, "notes": ["A learned potential took the relaxation's first steps, and DFT finished it. No distortion of lower symmetry was looked for, except any that an order of spins or orbitals brings, so the crystal may be unstable against one.", "The hull is built from a list of measured and predicted phases of these elements, in the same method. Most of those were relaxed by a learned potential and then loosely by DFT, which in a few left the potential's cell as it was.", "The formation energy is relative to bcc Li, fcc Ca and N₂ molecules.", "The gap in r²SCAN is typically 20 to 30% too narrow, by our tests."], "structure": {"cell": {"a": 8.453, "b": 3.643, "c": 5.507}, "sites": [["Li", "4c", 0.047, 0.25, 0.074], ["Ca", "4c", 0.156, 0.25, 0.5255], ["N", "4c", 0.4075, 0.25, 0.7393]], "relaxed_in": "r²SCAN", "before_relaxation": {"source": "a calculated one from the Materials Project", "space_group": "Pnma", "cell": {"a": 8.478, "b": 3.648, "c": 5.525}, "sites": [["Li", "4c", 0.0471, 0.25, 0.0747], ["Ca", "4c", 0.156, 0.25, 0.526], ["N", "4c", 0.4078, 0.25, 0.7387]]}}, "values": {"formation_energy_eV_per_atom": -0.776, "energy_above_hull_meV_per_atom": 0, "cohesive_energy_eV_per_atom": 3.59, "band_gap_eV": 1.91, "gap_is_direct": true, "least_direct_gap_eV": 1.91, "density_g_per_cm3": 2.39, "volume_Å3_per_atom": 14.13, "magnetic_order": "none", "dimensions_of_bonding": 3, "is_polar": false, "nearest_neighbours_Å": {"Li–N": 2.07, "Ca–N": 2.43}, "neighbours": {"Li": "3 N (2 at 2.07 and 1 at 2.09 Å) [LiN₃ trigonal plane]", "Ca": "4 N (1 at 2.43 and 3 at 2.47 Å) [CaN₄ tetrahedron, angles 95 to 120°]", "N": "3 Li (2 at 2.07 and 1 at 2.09 Å) and 4 Ca (1 at 2.43 and 3 at 2.47 Å)"}, "shortest_distances_of_other_pairs_Å": {"Li–Li": 2.15, "Li–Ca": 2.65, "Ca–Ca": 3.22}, "lowest_mixture_of_other_formulas": [{"formula": "Li4CaN2", "space_group": "I4_1/amd", "share_of_atoms": 0.583, "formation_energy_eV_per_atom": -0.587, "structure_is_by_analogy": true}, {"formula": "Ca3N2", "space_group": "Ia-3", "share_of_atoms": 0.417, "formation_energy_eV_per_atom": -0.953, "structure_is_from": "the Materials Project"}], "energy_above_that_mixture_meV_per_atom": -37}, "measured": ["The measured enthalpy of formation is −0.749 ± 0.037 eV per atom, by oxide melt drop solution calorimetry, taken here to be of the form with space group Pnma (McHale et al., Chemistry of Materials, 1997).", "A measured enthalpy of formation is usually for about 298 K, and from the elements in their standard states. It includes zero-point motion and the heat that the compound and its elements take up from 0 K, which a calculated formation energy leaves out.", "Measured: formation enthalpy -217 kJ/mol, or -0.749 eV/atom (powder, high-temperature oxide melt drop solution calorimetry).", "Measured: formation enthalpy -217 kJ/mol (powder, high-temperature oxide melt drop solution calorimetry)."], "notes_on_the_results": {"notes": ["Through its 3 N, Li shares edges with 2 Li and 1 Ca, and corners with 2 Li (Li–N–Li 123°) and 10 Ca. Through its 4 N, Ca shares edges with 1 Li and 2 Ca, and corners with 10 Li and 8 Ca (Ca–N–Ca 95 to 177°).", "Another structure of this formula, one built by analogy with a form of LiSrN, in space group P4_2/mmc, lies 14 meV per atom above the crystal.", "The relaxed crystal is itself among the listed phases, one from the Materials Project, and the Materials Project or the COD lists a sample in its space group.", "No moments survive from a start with parallel spins.", "The band gap is direct, at Γ."]}, "run_times": {"relaxation_and_ground_state": ["r²SCAN single point, 2 runs (12 atoms): 6 s (48 k-points, spin-polarised) and 12 s (240 k-points) on 4 vCPUs (AMD EPYC).", "r²SCAN relaxation (12 atoms, 48 k-points, 6 steps): 8 s on 4 vCPUs (AMD EPYC).", "r²SCAN single point with band energies, 2 runs (12 atoms, 48 k-points): 4 s (bands at 4 k-points) and 9 s (bands at 87 k-points) on 4 vCPUs (AMD EPYC).", "Together these used 2.6 vCPU-minutes."]}}